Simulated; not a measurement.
{"formula": "AgPuRuO6", "space_group": "C2/c", "property": "altermagnetism and spin splitting", "method": {"name": "r²SCAN+U (U = 1 eV on Pu)", "program": "dft", "known_error": "Its classing of a given order agreed with a second analysis for all 137 antiferromagnets in our tests, so it is as sure as the calculated order and structure."}, "notes": ["The values leave out spin–orbit coupling.", "The remaining notes are on the crystal's structure and ground state.", "The moments on plutonium are the spins alone, without the orbital moment, which opposes the spin and is usually as large or larger. The real moments on plutonium, and their order, may be quite different, or they may vanish.", "An order of f orbitals can distort a crystal far more here than it really does.", "The magnetic orders were compared without spin–orbit coupling, which is strong on Ru, and can change which is lowest.", "r²SCAN+U can choose the wrong magnetic order, or give one to a crystal that really has none."], "caution": "The crystal's structure or ground state is in some doubt; see the notes after the results.", "structure": {"cell": {"a": 5.165, "b": 9.941, "c": 9.347, "beta": 90.61}, "sites": [["Ag", "4a", 0, 0, 0], ["Pu", "4e", 0, 0.3013, 0.25], ["Ru", "4e", 0, 0.6242, 0.25], ["O", "8f", 0.1583, 0.49, 0.3604], ["O", "8f", 0.1795, 0.2213, 0.8576], ["O", "8f", 0.2017, 0.1446, 0.3722]], "relaxed_in": "r²SCAN+U (U = 1 eV on Pu)", "starting_structure": "a calculated one from the Alexandria database"}, "values": {"is_altermagnet": false, "largest_spin_moment_within_a_sphere_μB": 2.72}, "ground_state": {"method": "r²SCAN+U", "program": "dft", "energy_above_hull_meV_per_atom": 90, "magnetic_order": "antiferromagnetic"}, "notes_on_the_results": {"notes": ["In the calculated order, spins are parallel out to 3.13 Å, and opposed in all of the Pu–Ru pairs at 3.21 Å. The real crystal's pattern can be another.", "It isn't an altermagnet, since a translation takes one spin's atoms to the other's, which makes the two spins' bands the same at every k-point. None of the orders that were searched is one.", "The remaining notes are on the crystal's structure and ground state.", "The crystal's relaxation began in space group P-31c with 18 atoms in the primitive cell, and didn't keep that symmetry.", "The ground state's band edges weren't searched for again with spin–orbit coupling, so its gap with that may be too wide.", "The crystal has moments on Ru, which has no U, and in our tests on such compounds so narrow a gap in r²SCAN+U was typically a seventh of HSE06's."]}}